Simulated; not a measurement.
{"formula": "Ba2Al4Ge3Si", "space_group": "P-4m2", "property": "plasma frequency and Fermi velocity", "method": {"name": "r²SCAN", "program": "The DFT code and BoltzTraP2 26.3.1", "known_error": "In our tests on 28 metals, its plasma frequencies missed the measured ones by 13% in the median and were mostly too high, most of all in the magnets Fe and FeSn, at 1.7 and 2.6 times the measured."}, "notes": ["BoltzTraP2 interpolated the bands from 234 irreducible k-points. The sums over the Fermi surface are at 300 K, without spin–orbit coupling. The plasma frequency is Drude's, unscreened. All electrons are taken to have one mean free path λ, which isn't calculated. Correlations that make electrons heavier are left out."], "structure": {"cell": {"a": 4.76, "c": 10.072}, "sites": [["Ba", "2g", 0, 0.5, 0.2591], ["Al", "1a", 0, 0, 0], ["Al", "1b", 0.5, 0.5, 0], ["Al", "2g", 0, 0.5, 0.6109], ["Ge", "1c", 0.5, 0.5, 0.5], ["Ge", "2g", 0, 0.5, 0.876], ["Si", "1d", 0, 0, 0.5]], "relaxed_in": "r²SCAN", "starting_structure": "a calculated one from the Alexandria database"}, "values": {"plasma_frequency_eV": 5.48, "rms_fermi_velocity_1e5_m_per_s": 8.67, "resistivity_times_mean_free_path_1e-16_ohm_m2": 15.9, "lowest_plasma_frequency_eV": 1.53, "highest_plasma_frequency_eV": 6.63, "resistivity_times_mean_free_path_along_best_axis_1e-16_ohm_m2": 11.2, "resistivity_times_mean_free_path_along_worst_axis_1e-16_ohm_m2": 103}, "ground_state": {"method": "r²SCAN", "program": "dft", "energy_above_hull_meV_per_atom": 129, "magnetic_order": "none"}, "notes_on_the_results": {"notes": ["The plasma frequency is 6.63 eV in the ab plane and 1.53 along c, with a root mean square of 5.48. On their own k-mesh, these sums have 0.35 states per eV and atom at the Fermi level.", "The resistivity times λ is 11.2 × 10⁻¹⁶ Ω m² in the ab plane and 103 along c, with a harmonic mean of 15.9."]}, "run_times": {"this_property": ["r²SCAN single point with band energies (10 atoms, 192 k-points, bands at 42 k-points): 18 s on 4 vCPUs (Intel Xeon).", "r²SCAN single point with band energies, 4 runs (10 atoms, 192 k-points): from 13 s (bands at 105 k-points) to 20 s (bands at 234 k-points) on 16 vCPUs (Intel Xeon), summing to 69 s.", "BoltzTraP2, band interpolation and Boltzmann transport, 3 runs (10 atoms, 6 bands): from 9 s (42 irreducible k-points) to 11 s (234 irreducible k-points) on 4 vCPUs (AMD EPYC), summing to 31 s.", "Together these used 22 vCPU-minutes."]}}